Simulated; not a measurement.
{"formula": "NiSO4·H2O", "space_group": "C2/c", "property": "the thermal expansion, the Grüneisen parameter, and the volume and bulk modulus when warm", "method": {"name": "quasi-harmonic phonons, starting from the crystal as relaxed in r²SCAN+U (U = 2.4 eV on Ni)", "program": "The DFT code; the learned potential PET-OMat", "settings": {"functional": "r2SCAN+U", "axes": false}, "run_in": "r²SCAN+U", "by_quantity": ["bulk modulus: r²SCAN+U, Reuss's bound at 300 K", "Grüneisen parameter: r²SCAN+U, quasi-harmonic to first order, at 300 K", "heat capacity: r²SCAN+U, quasi-harmonic to first order, at constant pressure, with the electrons' part, if any, at 300 K", "linear thermal expansion: r²SCAN+U, quasi-harmonic to first order, at 300 K; a mean over directions", "mean linear thermal expansion: r²SCAN+U, quasi-harmonic to first order; a mean over directions"], "in_general": "Phonons at a few wavevectors are calculated with the crystal pulled and pushed, after relaxing it in the chosen functional. Grüneisen's relation gives the expansion, at the volume of 0 K. Further anharmonicity and magnetic disorder are left out. For 50 simple crystals at 300 K, PBEsol and r²SCAN were typically 5–10% off measurement, and one time in ten a quarter off (Adachi, 2009; Corruccini and Gniewek, 1961; others). The DFT code gives the forces and stresses. Our own scripts take the compliance and the phonons by finite differences, and sum over the modes. Learned potentials, on structures that they relaxed, usually guide the choice of wavevectors and swelling.", "caveats": ["Learned potentials only chose its wavevectors and screened its stability.", "This first-order formula was chosen here over the full quasi-harmonic one because it matched measured expansions better, and this crystal may have been among those compared."]}, "values": {"mean_linear_thermal_expansion_at_300_K_by_r²SCAN+U_in_10⁻⁶/K": 9.9, "mean_linear_thermal_expansion_from_300_to_1000_K_by_r²SCAN+U_in_10⁻⁶/K": 11.8, "mean_Grüneisen_parameter_at_300_K_by_r²SCAN+U": 0.76, "thermal_pressure_coefficient_at_300_K_by_r²SCAN+U_in_MPa/K": 1.82, "Reuss_bulk_modulus_at_300_K_by_r²SCAN+U_in_GPa": "59.8 (and 63.2 at 0 K without vibrations)", "heat_capacity_at_constant_pressure_at_300_K_by_r²SCAN+U_in_J/(K·mol_of_atoms)": 14.0, "volume_at_300_K_with_vibrations_by_r²SCAN+U_in_Å³_per_atom": "9.68 (and 9.55 without them)", "mean_linear_thermal_expansion_at_300_K_in_the_full_quasi-harmonic_approximation_by_r²SCAN+U_in_10⁻⁶/K": 10.3, "share_of_the_positive_part_of_the_expansion_at_300_K_that_modes_with_a_negative_Grüneisen_parameter_cancel_by_r²SCAN+U_in_%": 3}, "structure": {"cell": {"a": 6.762, "b": 7.693, "c": 7.409, "beta": 116.82}, "sites": [["Ni", "4c", 0.25, 0.25, 0], ["H", "8f", 0.0871, 0.0454, 0.7038], ["S", "4e", 0, 0.4107, 0.25], ["O", "4e", 0, 0.8793, 0.25], ["O", "8f", 0.0162, 0.302, 0.0943], ["O", "8f", 0.2009, 0.4767, 0.8425]], "relaxed_in": "r²SCAN+U (U = 2.4 eV on Ni)", "starting_structure": "a measured one from the Crystallography Open Database"}, "notes_on_the_results": {"notes": ["Thermal expansion, quasi-harmonic to first order, in the DFT code with r²SCAN+U. The phonons are frozen waves at one special wavevector, in a supercell of 36 atoms, with the crystal pulled and pushed by up to 0.8%. The wavevectors were chosen by the learned potential PET-OMat, which gives 10.7 × 10⁻⁶/K for the mean coefficient, on a structure that the potential relaxed and DFT didn't. In our tests such a set typically missed a denser one's mean coefficient by 1%, and one time in ten by 4%.", "At 300 K the mean linear coefficient is 9.9 × 10⁻⁶/K. The mean coefficient is 3.8 at 100 K, 8.0 at 200 K, 10.9 at 400 K, 11.5 at 500 K, 12.1 at 700 K, 12.5 at 1000 K and 12.6 at 1300 K, and averages 11.8 from 300 to 1000 K. The modes and the stiffness are kept as at 0 K, so a real crystal's coefficient usually rises further when hot.", "At 300 K the coefficient is the mean Grüneisen parameter, 0.76, times the heat capacity, 2.40 J/(K cm³), over three times the bulk modulus, 61.1 GPa by Reuss's bound, all at the volume that zero-point motion gives at 0 K. The first two multiply to the thermal pressure coefficient, by which the pressure rises at fixed volume: 1.82 MPa/K. The full quasi-harmonic approximation, which lets the crystal soften as it swells and here, as a simplification, takes each frequency as a straight line in the strain, gives 10.3 × 10⁻⁶/K, and in insulators tends to overshoot.", "The lowest third of the modes, at 189 cm⁻¹ on average and with 60% of their kinetic energy on O, have a Grüneisen parameter of 0.75, and add 5.4 × 10⁻⁶/K to the mean coefficient. For the middle third (498 cm⁻¹, 74% on O) those are 0.86 and 4.3, and for the highest (1609 cm⁻¹, 53% on H) 0.25 and 0.2. In our test, a finer set of wavevectors typically moved such a parameter by under 0.1, but by up to 0.4, and a frequency by up to 6%. Modes with a negative Grüneisen parameter cancel 3% of what the rest adds.", "Zero-point motion changes the static crystal's volume by +0.77%, and warming to 300 K by a further +0.49%, which makes 9.68 Å³ per atom. That takes the bulk modulus from the static crystal's 63.2 GPa to 59.8. The heat capacity at 300 K is 13.9 J/(K·mol of atoms) at constant volume, and 14.0 at constant pressure.", "The calculated modes' frequencies follow, in cm⁻¹ at the volume of 0 K, with each one's Grüneisen parameter under an even pressure in brackets. At the zone-boundary point q = (1, 0, 0) ≡ (0, 1, 0): 98 (−0.71), 117 (0.68), 118 (1.08), 134 (0.53), 154 (0.77), 155 (0.74), 163 (0.68), 167 (0.67), 185 (0.50), 186 (0.96), 199 (0.32), 199 (0.44), 221 (1.22), 236 (1.02), 243 (0.56), 267 (1.68), 279 (1.34), 293 (1.17), 297 (1.67), 311 (1.32), 322 (1.09), 355 (1.29), 365 (2.62), 365 (1.83), 404 (0.26), 406 (0.13), 542 (0.57), 544 (0.53), 590 (0.19), 603 (0.17), 605 (0.20), 611 (0.21), 618 (0.27), 619 (0.25), 704 (0.36), 713 (0.41), 938 (0.12), 971 (0.29), 988 (0.29), 996 (0.23), 1004 (0.24), 1035 (0.38), 1049 (0.27), 1089 (0.40), 1126 (0.25), 1173 (0.20), 1177 (0.25), 1180 (0.20), 1585 (−0.21), 1612 (−0.16), 3244 (−0.26), 3247 (−0.25), 3256 (−0.18), 3286 (−0.15). Here q is in the reciprocal axes of the conventional cell. After ≡ comes the shortest equivalent wavevector.", "In DFT the crystal is stable at the wavevectors that were calculated, near the volume that zero-point motion gives it, and hasn't been tested elsewhere. It is stable throughout the zone in the learned potential PET-OMat, on a structure that the potential relaxed and DFT didn't. Left out are defects, melting and other changes of phase, and any anharmonicity beyond the modes' shift with strain. The spins keep their order at 0 K, so what its loss does to the volume, which makes Invar and other magnets shrink, is left out too."], "on_the_method": {"caveats": ["The wavevectors were chosen by the learned potential PET-OMat, which gives 10.7 × 10⁻⁶/K for the mean coefficient, on a structure that the potential relaxed and DFT didn't. In our tests such a set typically missed a denser one's mean coefficient by 1%, and one time in ten by 4%.", "For the middle third (498 cm⁻¹, 74% on O) those are 0.86 and 4.3, and for the highest (1609 cm⁻¹, 53% on H) 0.25 and 0.2. In our test, a finer set of wavevectors typically moved such a parameter by under 0.1, but by up to 0.4, and a frequency by up to 6%."]}}, "run_times": {"this_calculation": ["The learned potential PET-OMat, relaxation, and quasi-harmonic phonons in supercells (18-atom unit cell): 85 s on 4 vCPUs (AMD EPYC).", "r²SCAN+U single point, 66 runs (36 atoms, spin-polarised): from 11 s (72 k-points) to 1.7 min (36 k-points) on 16 vCPUs, summing to 31 min.", "Together these used 8.4 vCPU-hours."]}}